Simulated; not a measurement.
{"formula": "BaAuF6", "space_group": "P-1", "property": "orbital make-up of the electronic states", "method": {"name": "r²SCAN, with Löwdin's projections of the states", "program": "our DFT code", "known_error": "In our tests on 61 crystals, our DFT code and VASP agreed within 0.05 eV on a centre and 1 point on a share nine times in ten, but another choice of orbitals often changes a share by 10 to 60% of itself, and typically moves a centre by 0.1 eV, or by 0.3 for an early metal's d and 0.7 for a metal's p."}, "notes": ["Our DFT code projects the states on free atoms' orbitals, made orthogonal by Löwdin's method, and our own script averages over energy, so counts and shares are approximate.", "A shell's centre is the mean energy of the middle 80% of its filled states, over all its element's atoms, and its marks are the means around their 10% and 90% points. Its count includes its share of the bonds, so a formally empty shell has one too.", "What a shell has below the lowest energy that is counted, as in the 2s bands of N, O and F, is left out, so its count can be short.", "Energies are from the valence-band top, and states are counted down to −12 eV, or −17 for Ba 5p. A shell may have gaps between its marks, so its centre is a mean and needn't be a level. Weight in a distant band can pull a mark far out, and the centre too.", "The shares of the highest filled and the lowest empty state are means over any states that are degenerate with them. Those within 0.3 eV can differ, since a flatter band nearby can outweigh that state.", "The rest of the states lies in shells that aren't named, such as most elements' outer s, or in no orbital, as between the atoms. Most metals' empty p shells aren't projected on, so their neighbours' counts and shares take in part of that weight.", "The empty d shell of Ba is projected on for the shares, and not for the counts.", "The d shell of Ba is wide enough to take in part of the neighbours' states, so its weight in the filled states can be too high.", "These states are calculated without spin–orbit coupling, which would split Au 5d and Ba 5p.", "The remaining notes are on the crystal's structure and ground state.", "r²SCAN can choose the wrong magnetic order, or give one to a crystal that really has none."], "caution": "The crystal's structure or ground state is in some doubt; see the notes after the results.", "values": {"filled_shells": {"Ba 5p": {"electrons_per_atom": 6.0, "centre_eV": -10.05, "lower_mark_eV": -10.2, "upper_mark_eV": -9.0}, "Au 5d": {"electrons_per_atom": 8.3, "centre_eV": -4.79, "lower_mark_eV": -7.1, "upper_mark_eV": -1.3}, "F 2p": {"electrons_per_atom": 5.6, "centre_eV": -3.24, "lower_mark_eV": -6.0, "upper_mark_eV": -1.7}}, "shares_within_0.3_eV_of_the_valence_band_top_percent": {"F 2p": 57, "Au 5d": 39, "Ba 5d": 1, "the rest": 4}, "shares_within_0.3_eV_of_the_conduction_band_bottom_percent": {"F 2p": 51, "Au 5d": 44, "Ba 5d": 1, "the rest": 4}, "shares_of_the_highest_filled_state_percent": {"F 2p": 58, "Au 5d": 38, "Ba 5d": 1, "the rest": 3}, "shares_of_the_lowest_empty_state_percent": {"F 2p": 50, "Au 5d": 44, "Ba 5d": 2, "the rest": 3}}, "structure": {"cell": {"a": 4.682, "b": 5.036, "c": 5.121, "alpha": 95.9, "beta": 98.36, "gamma": 98.04}, "sites": [["Ba", "1a", 0, 0, 0], ["Au", "1h", 0.5, 0.5, 0.5], ["F", "2i", 0.1544, 0.5599, 0.2688], ["F", "2i", 0.269, 0.1653, 0.5564], ["F", "2i", 0.4367, 0.7462, 0.851]], "relaxed_in": "r²SCAN", "starting_structure": "a calculated one from the Open Quantum Materials Database"}, "ground_state": {"method": "r²SCAN", "program": "our DFT code", "energy_above_hull_meV_per_atom": 22, "magnetic_order": "antiferromagnetic"}, "notes_on_the_results": {"notes": ["The highest energy at which Ba 5p holds most of the states is −9.81 eV, and the next band begins 2.20 eV above that.", "The remaining notes are on the crystal's structure and ground state.", "Without a U, the gap in r²SCAN of a compound with moments on an open d shell can be several times too narrow."]}, "run_times": {"this_property": ["Our DFT code, r²SCAN single point with density of states, 2 runs (16 atoms, 90 k-points, 792-point k-mesh for the density of states, spin-polarised): 96 s each on 16 vCPUs (AMD EPYC).", "Of these, the runs added for the analysis of the shells (methods run: r²SCAN) used 26 vCPU-minutes.", "Of these, the runs added for the analysis of the band edges (methods run: r²SCAN) used 26 vCPU-minutes.", "A calculation may also rest on runs that weren't added for it."]}}